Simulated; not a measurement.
{"pair": "Hg–Pb", "atomic_numbers": [80, 82], "series": ["Short-range repulsion between Hg and another atom", "Short-range repulsion between Pb and another atom"], "about": "The energy of two neutral atoms as they're pushed together, over that of the separate atoms in the same method. It sets how an ion scatters and slows in plasma etching, sputtering and implantation. Each value is that of the lowest electronic state found with the nuclei at rest. A real collision can be too fast to stay in that state, and can eject electrons, and in a solid the neighbours change the last few eV.", "method": "All-electron calculations in PySCF, spin-unrestricted, with scalar relativity (spin-free X2C), Gaussian nuclei, density fitting and no spin–orbit coupling. The basis is Dyall's uncontracted all-electron triple-zeta one, to which we added even-tempered diffuse functions, and d and f functions in its gaps. It has no counterpoise correction. Of the functionals, r²SCAN is the main one, and only ωB97M-V has a term for dispersion.", "search": "At each distance r²SCAN searched the spins and the numbers of filled σ, π, δ and φ orbitals, in the like double-zeta basis, with real orbitals and the symmetry C2v. It moved one electron at a time, tried the neighbouring distances' configurations and orbitals, and tried opposite spins on the two atoms. The other methods ranked up to twelve of its configurations within 2 eV of its lowest, in that basis. Its own lowest few and each of theirs were then run in the triple-zeta basis, where each method gives its lowest. They all start from r²SCAN's orbitals, so they can miss a state that it puts higher or lacks, as where Hartree–Fock would part the two spins further, or slide into another of the same symmetry. No solution's stability was tested, so one may be a saddle point, and too high. For each free atom, up to eight within 2 eV were run in every method. A d-block atom was also run from every high-spin filling of its s and d orbitals, and of their hybrids. Under about 100 eV, Hartree–Fock then made a like search of its own for the pair, and gives the lower of its two results. MP2 and CCSD(T) weren't run on that search's states.", "correlated_methods": "CCSD(T) is unrestricted MP2 in the triple-zeta basis, plus the difference between CCSD(T) and MP2 in the double-zeta one, without its highest empty orbitals. For the pair it's the lowest over the configurations that are lowest in r²SCAN, ωB97M-V or MP2. A run with an amplitude over 0.6 has broken down, and isn't counted, for the pair or for an atom. CCSD(T) also needs the same Hartree–Fock determinant in both bases. So under 100 eV it isn't given where a jump in the difference between their MP2 correlation energies suggests otherwise, as at about 0.2% of points. MP2 and CCSD(T) correlate the outer 26 of the 162 electrons, and are given only at distances where a gap still lies between those and the rest. In MP2 tests of four heavy pairs that freeze shallow shells, that raised the repulsion by up to 4% at 20 to 110 eV, and by up to 16% at a few eV.", "formulas": "ZBL, Kr–C and Molière aren't calculations of this pair. They're the general screened Coulomb formulas that simulators of sputtering and implantation use, with the last two on Firsov's screening length, as in SDTrimSP's manual (Mutzke et al., report IPP 2019-02).", "numerical_checks": "A sample of 89 pairs was searched again, about twice as widely. Atoms with open d shells are the hardest to search, and there is one such atom in 39 of those pairs, and two in 14. Of the sample's 1845 distances, the second search was over 0.05 eV lower at 5 (at worst by 0.08 eV, for Mg–La at 2.2 Å, or 4% of its energy of 2.11 eV), and the first at 4 (at worst by 0.12 eV, for Br–Zr at 2 Å, or 7.1% of its energy of -1.67 eV). At 24 test geometries of 12 pairs, a much finer grid, exact integrals on the same density, and dropping fewer nearly dependent functions each moved r²SCAN's repulsion by at most 0.004 eV, and at most 0.7%.", "lab_check": "This sort of pair hasn't been checked against measurements, which we have only for pairs of noble gases. Pairs of noble gases missed our check against 26 curves of 14 pairs, which were fitted to the scattering of fast beams between 1954 and 1974, and mostly come from one review (Leonas, Sov. Phys. Usp. 15, 266 (1973)). At the middles of those curves, from 0.4 to 78 eV, r²SCAN's closest approach is off by a mean 5.4% (the mark was 5%, the signed mean is +3.7% and the worst 13%), CCSD(T)'s by 5.4% and the ZBL formula's by 9.7%. In its changes between pairs, of a mean 0.61 Å, r²SCAN is off by 21% (the mark was a third), with the right sign in 219 of the 222 over 0.1 Å.", "doubts": ["All the methods lack spin–orbit coupling, which is strong in Pb. In rough tests of six pairs with W, Pt, Pb or Bi (smeared r²SCAN without spin, in the double-zeta basis), it raised the repulsion by 8 to 48% at 2 to 5 eV, and moved it by up to 5% near 35 eV, and by at most 0.6% over 200 eV. So the last few eV are probably too low, and the free atom's spin needn't be the real one's."], "free_atoms_in_r²SCAN": {"Hg": {"spin": 0, "highest_filled_level_eV": -7.01}, "Pb": {"spin": 2, "highest_filled_level_eV": -4.2}}, "energies_eV": [{"distance_Å": 0.45, "r²SCAN": 8450.4, "LDA": 8428.0, "PBE0": 8443.5, "ωB97M-V": 8448.0, "Hartree–Fock": 8459.3, "ZBL": 9795.2, "Kr–C": 7895.1, "Molière": 10195.4}, {"distance_Å": 0.5, "r²SCAN": 5909.6, "LDA": 5891.1, "PBE0": 5904.0, "ωB97M-V": 5907.6, "Hartree–Fock": 5916.0, "ZBL": 6999.4, "Kr–C": 5542.7, "Molière": 7349.8}, {"distance_Å": 0.6, "r²SCAN": 3148.4, "LDA": 3135.1, "PBE0": 3145.2, "ωB97M-V": 3148.1, "Hartree–Fock": 3154.9, "ZBL": 3768.5, "Kr–C": 2882.3, "Molière": 3939.2}, {"distance_Å": 0.7, "r²SCAN": 1802.0, "LDA": 1790.9, "PBE0": 1799.5, "ωB97M-V": 1801.7, "Hartree–Fock": 1809.0, "ZBL": 2139.9, "Kr–C": 1579.4, "Molière": 2174.1}, {"distance_Å": 0.8, "r²SCAN": 1071.0, "LDA": 1062.4, "PBE0": 1069.5, "ωB97M-V": 1071.2, "Hartree–Fock": 1078.1, "ZBL": 1265.0, "Kr–C": 897.3, "Molière": 1225.3}, {"distance_Å": 0.9, "r²SCAN": 658.3, "LDA": 651.6, "PBE0": 657.4, "ωB97M-V": 658.7, "Hartree–Fock": 664.6, "MP2": 660.2, "CCSD(T)": 661.6, "ZBL": 772.7, "Kr–C": 522.9, "Molière": 701.6}, {"distance_Å": 1.0, "r²SCAN": 416.0, "LDA": 410.6, "PBE0": 415.4, "ωB97M-V": 416.4, "Hartree–Fock": 421.5, "MP2": 417.4, "CCSD(T)": 418.6, "ZBL": 485.5, "Kr–C": 310.4, "Molière": 406.7}, {"distance_Å": 1.1, "r²SCAN": 268.8, "LDA": 264.3, "PBE0": 268.4, "ωB97M-V": 269.2, "Hartree–Fock": 273.8, "MP2": 269.6, "CCSD(T)": 270.9, "ZBL": 312.7, "Kr–C": 186.7, "Molière": 238.2}, {"distance_Å": 1.2, "r²SCAN": 176.7, "LDA": 173.0, "PBE0": 176.5, "ωB97M-V": 177.1, "Hartree–Fock": 181.4, "MP2": 177.0, "CCSD(T)": 178.3, "ZBL": 205.9, "Kr–C": 113.5, "Molière": 140.6}, {"distance_Å": 1.3, "r²SCAN": 116.3, "LDA": 113.5, "PBE0": 116.3, "ωB97M-V": 116.8, "Hartree–Fock": 119.8, "MP2": 116.4, "CCSD(T)": 117.5, "ZBL": 138.4, "Kr–C": 69.59, "Molière": 83.63}, {"distance_Å": 1.4, "r²SCAN": 76.1, "LDA": 73.76, "PBE0": 76.11, "ωB97M-V": 76.59, "Hartree–Fock": 78.98, "MP2": 75.82, "CCSD(T)": 76.78, "ZBL": 94.68, "Kr–C": 42.95, "Molière": 50.02}, {"distance_Å": 1.5, "r²SCAN": 49.62, "LDA": 47.71, "PBE0": 49.71, "ωB97M-V": 50.1, "Hartree–Fock": 52.08, "MP2": 49.23, "CCSD(T)": 50.1, "ZBL": 65.83, "Kr–C": 26.65, "Molière": 30.08}, {"distance_Å": 1.6, "r²SCAN": 32.29, "LDA": 30.7, "PBE0": 32.45, "ωB97M-V": 32.77, "Hartree–Fock": 34.47, "MP2": 31.88, "CCSD(T)": 32.67, "ZBL": 46.43, "Kr–C": 16.61, "Molière": 18.16}, {"distance_Å": 1.8, "r²SCAN": 13.41, "LDA": 12.25, "PBE0": 13.62, "ωB97M-V": 13.86, "Hartree–Fock": 15.22, "MP2": 13.06, "CCSD(T)": 13.7, "ZBL": 23.92, "Kr–C": 6.534, "Molière": 6.699}, {"distance_Å": 2.0, "r²SCAN": 5.202, "LDA": 4.322, "PBE0": 5.42, "ωB97M-V": 5.614, "Hartree–Fock": 6.737, "MP2": 4.978, "CCSD(T)": 5.475, "ZBL": 12.79, "Kr–C": 2.603, "Molière": 2.502}, {"distance_Å": 2.2, "r²SCAN": 1.665, "LDA": 0.978, "PBE0": 1.859, "ωB97M-V": 2.018, "Hartree–Fock": 2.943, "MP2": 1.564, "CCSD(T)": 1.924, "ZBL": 7.023, "Kr–C": 1.047, "Molière": 0.944}, {"distance_Å": 2.4, "r²SCAN": 0.194, "LDA": -0.35, "PBE0": 0.354, "ωB97M-V": 0.485, "Hartree–Fock": 1.23, "MP2": 0.185, "CCSD(T)": 0.435, "ZBL": 3.933, "Kr–C": 0.425, "Molière": 0.359}, {"distance_Å": 2.6, "r²SCAN": -0.358, "LDA": -0.791, "PBE0": -0.23, "ωB97M-V": -0.127, "Hartree–Fock": 0.463, "MP2": -0.322, "CCSD(T)": -0.145, "ZBL": 2.234, "Kr–C": 0.174, "Molière": 0.138}, {"distance_Å": 2.8, "r²SCAN": -0.507, "LDA": -0.849, "PBE0": -0.406, "ωB97M-V": -0.33, "Hartree–Fock": 0.131, "MP2": -0.461, "CCSD(T)": -0.33, "ZBL": 1.282, "Kr–C": 0.071, "Molière": 0.053}], "closest_approach": {"about": "The turning point of a head-on collision with that energy in the centre-of-mass frame, by interpolating each method's energies.", "values": [{"energy_eV": 1, "distance_Å": {"r²SCAN": 2.269, "LDA": 2.198, "PBE0": 2.291, "ωB97M-V": 2.311, "Hartree–Fock": 2.445, "MP2": 2.261, "CCSD(T)": 2.301, "ZBL": 2.891, "Kr–C": 2.21, "Molière": 2.188}, "formulas'_errors_in_%_of_r²SCAN's_distance": {"ZBL": 27.4, "Kr–C": -2.6, "Molière": -3.6}, "of_the_methods_but_Hartree–Fock": {"spread_in_%_of_r²SCAN's_distance": 5.0, "against_ZBL": "all stop the atoms closer together"}}, {"energy_eV": 3, "distance_Å": {"r²SCAN": 2.103, "LDA": 2.06, "PBE0": 2.116, "ωB97M-V": 2.127, "Hartree–Fock": 2.195, "MP2": 2.094, "CCSD(T)": 2.119, "ZBL": 2.495, "Kr–C": 1.969, "Molière": 1.963}, "formulas'_errors_in_%_of_r²SCAN's_distance": {"ZBL": 18.6, "Kr–C": -6.4, "Molière": -6.7}, "of_the_methods_but_Hartree–Fock": {"spread_in_%_of_r²SCAN's_distance": 3.2, "against_ZBL": "all stop the atoms closer together"}}, {"energy_eV": 10, "distance_Å": {"r²SCAN": 1.864, "LDA": 1.842, "PBE0": 1.869, "ωB97M-V": 1.874, "Hartree–Fock": 1.903, "MP2": 1.857, "CCSD(T)": 1.87, "ZBL": 2.081, "Kr–C": 1.708, "Molière": 1.719}, "formulas'_errors_in_%_of_r²SCAN's_distance": {"ZBL": 11.6, "Kr–C": -8.4, "Molière": -7.8}, "of_the_methods_but_Hartree–Fock": {"spread_in_%_of_r²SCAN's_distance": 1.7, "against_ZBL": "all stop the atoms closer together"}}, {"energy_eV": 30, "distance_Å": {"r²SCAN": 1.617, "LDA": 1.605, "PBE0": 1.618, "ωB97M-V": 1.621, "Hartree–Fock": 1.634, "MP2": 1.614, "CCSD(T)": 1.62, "ZBL": 1.73, "Kr–C": 1.475, "Molière": 1.5}, "formulas'_errors_in_%_of_r²SCAN's_distance": {"ZBL": 7.0, "Kr–C": -8.8, "Molière": -7.2}, "of_the_methods_but_Hartree–Fock": {"spread_in_%_of_r²SCAN's_distance": 1.0, "against_ZBL": "all stop the atoms closer together"}}, {"energy_eV": 100, "distance_Å": {"r²SCAN": 1.336, "LDA": 1.33, "PBE0": 1.336, "ωB97M-V": 1.337, "Hartree–Fock": 1.343, "MP2": 1.336, "CCSD(T)": 1.338, "ZBL": 1.385, "Kr–C": 1.226, "Molière": 1.265}, "formulas'_errors_in_%_of_r²SCAN's_distance": {"ZBL": 3.7, "Kr–C": -8.2, "Molière": -5.3}, "of_the_methods_but_Hartree–Fock": {"spread_in_%_of_r²SCAN's_distance": 0.6, "against_ZBL": "all stop the atoms closer together"}}, {"energy_eV": 300, "distance_Å": {"r²SCAN": 1.074, "LDA": 1.071, "PBE0": 1.074, "ωB97M-V": 1.075, "Hartree–Fock": 1.078, "MP2": 1.075, "CCSD(T)": 1.076, "ZBL": 1.11, "Kr–C": 1.007, "Molière": 1.057}, "formulas'_errors_in_%_of_r²SCAN's_distance": {"ZBL": 3.3, "Kr–C": -6.3, "Molière": -1.7}, "of_the_methods_but_Hartree–Fock": {"spread_in_%_of_r²SCAN's_distance": 0.5, "against_ZBL": "all stop the atoms closer together"}}, {"energy_eV": 1000, "distance_Å": {"r²SCAN": 0.814, "LDA": 0.812, "PBE0": 0.813, "ωB97M-V": 0.814, "Hartree–Fock": 0.815, "ZBL": 0.847, "Kr–C": 0.78, "Molière": 0.836}, "formulas'_errors_in_%_of_r²SCAN's_distance": {"ZBL": 4.1, "Kr–C": -4.1, "Molière": 2.8}, "of_the_methods_but_Hartree–Fock": {"spread_in_%_of_r²SCAN's_distance": 0.2, "against_ZBL": "all stop the atoms closer together"}}, {"energy_eV": 3000, "distance_Å": {"r²SCAN": 0.608, "LDA": 0.607, "PBE0": 0.608, "ωB97M-V": 0.608, "Hartree–Fock": 0.609, "ZBL": 0.639, "Kr–C": 0.594, "Molière": 0.645}, "formulas'_errors_in_%_of_r²SCAN's_distance": {"ZBL": 5.1, "Kr–C": -2.4, "Molière": 6.1}, "of_the_methods_but_Hartree–Fock": {"spread_in_%_of_r²SCAN's_distance": 0.1, "against_ZBL": "all stop the atoms closer together"}}]}, "momentum_transfer_cross_section": {"about": "The classical scattering integral of 1 − cos θ over the impact area, at that energy in the centre-of-mass frame, by our own quadrature. A calculated curve counts only where it's positive, so the pair's attraction is left out. The nuclear stopping is the energy that the moving atom loses to one at rest, integrated over the impact area, and so is that area times half its loss in a head-on collision. It's for the elements' mean masses, and leaves out electronic stopping.", "values": [{"energy_eV": 100, "area_Å²": {"r²SCAN": 6.31, "LDA": 6.25, "PBE0": 6.31, "ωB97M-V": 6.32, "Hartree–Fock": 6.38, "MP2": 6.3, "CCSD(T)": 6.33, "ZBL": 6.86, "Kr–C": 5.26, "Molière": 5.55}, "formulas'_errors_in_%_of_r²SCAN's_area": {"ZBL": 8.7, "Kr–C": -16.7, "Molière": -12.2}, "nuclear_stopping": {"Hg on Pb": {"energy_in_the_laboratory_eV": 197, "eV_Å²": {"r²SCAN": 621.0, "ZBL": 675.0}}, "Pb on Hg": {"energy_in_the_laboratory_eV": 203, "eV_Å²": {"r²SCAN": 642.0, "ZBL": 697.0}}}}, {"energy_eV": 300, "area_Å²": {"r²SCAN": 4.22, "LDA": 4.19, "PBE0": 4.22, "ωB97M-V": 4.22, "Hartree–Fock": 4.25, "MP2": 4.22, "CCSD(T)": 4.23, "ZBL": 4.46, "Kr–C": 3.62, "Molière": 3.94}, "formulas'_errors_in_%_of_r²SCAN's_area": {"ZBL": 5.8, "Kr–C": -14.1, "Molière": -6.6}, "nuclear_stopping": {"Hg on Pb": {"energy_in_the_laboratory_eV": 590, "eV_Å²": {"r²SCAN": 1250.0, "ZBL": 1320.0}}, "Pb on Hg": {"energy_in_the_laboratory_eV": 610, "eV_Å²": {"r²SCAN": 1290.0, "ZBL": 1360.0}}}}, {"energy_eV": 1000, "area_Å²": {"r²SCAN": 2.48, "LDA": 2.47, "PBE0": 2.48, "ωB97M-V": 2.48, "Hartree–Fock": 2.49, "ZBL": 2.66, "Kr–C": 2.24, "Molière": 2.54}, "formulas'_errors_in_%_of_r²SCAN's_area": {"ZBL": 7.1, "Kr–C": -9.6, "Molière": 2.3}, "nuclear_stopping": {"Hg on Pb": {"energy_in_the_laboratory_eV": 1968, "eV_Å²": {"r²SCAN": 2440.0, "ZBL": 2620.0}}, "Pb on Hg": {"energy_in_the_laboratory_eV": 2033, "eV_Å²": {"r²SCAN": 2520.0, "ZBL": 2700.0}}}}, {"energy_eV": 3000, "area_Å²": {"r²SCAN": 1.43, "LDA": 1.42, "PBE0": 1.43, "ωB97M-V": 1.43, "Hartree–Fock": 1.43, "ZBL": 1.56, "Kr–C": 1.34, "Molière": 1.57}, "formulas'_errors_in_%_of_r²SCAN's_area": {"ZBL": 9.3, "Kr–C": -6.1, "Molière": 10.0}, "nuclear_stopping": {"Hg on Pb": {"energy_in_the_laboratory_eV": 5904, "eV_Å²": {"r²SCAN": 4220.0, "ZBL": 4610.0}}, "Pb on Hg": {"energy_in_the_laboratory_eV": 6099, "eV_Å²": {"r²SCAN": 4350.0, "ZBL": 4760.0}}}}]}, "electronic_states": {"about": "In r²SCAN. The screening is the energy as a share of the bare nuclei's repulsion. The spin is the excess of electrons with one spin over those with the other, or 2S. Where S² is well over S(S + 1), the determinant mixes several spin states, and its spin needn't be the true ground state's. Other methods' spins are given where their lowest configuration's differs. A dipole is positive if the second atom's end is. The next configuration's energy is over the lowest's, and is given only where one that was run lies within 1 eV. It has to differ in its numbers of σ, π, δ or φ electrons, or of doubly filled orbitals.", "values": [{"distance_Å": 0.45, "screening": 0.0403, "electrons": "54 σ, 64 π, 32 δ, 12 φ", "spin": 0, "S²": 0.0, "highest_filled_level_eV": -4.51, "dipole_D": 0.58, "starts_tried": 10}, {"distance_Å": 0.5, "screening": 0.0313, "electrons": "54 σ, 64 π, 32 δ, 12 φ", "spin": 0, "S²": 0.0, "highest_filled_level_eV": -3.47, "dipole_D": 0.47, "starts_tried": 18}, {"distance_Å": 0.6, "screening": 0.02, "electrons": "54 σ, 66 π, 32 δ, 10 φ", "spin": 2, "S²": 3.01, "highest_filled_level_eV": -2.98, "dipole_D": 0.99, "spin_in_other_methods": {"LDA": 4, "PBE0": 4, "ωB97M-V": 4, "Hartree–Fock": 4}, "next_configuration_eV": 0.53, "starts_tried": 30}, {"distance_Å": 0.7, "screening": 0.0134, "electrons": "54 σ, 68 π, 32 δ, 8 φ", "spin": 0, "S²": 0.0, "highest_filled_level_eV": -3.76, "dipole_D": 0.98, "starts_tried": 17}, {"distance_Å": 0.8, "screening": 0.00907, "electrons": "54 σ, 68 π, 32 δ, 8 φ", "spin": 0, "S²": 0.0, "highest_filled_level_eV": -4.55, "dipole_D": 1.09, "starts_tried": 7}, {"distance_Å": 0.9, "screening": 0.00627, "electrons": "54 σ, 68 π, 32 δ, 8 φ", "spin": 0, "S²": 0.0, "highest_filled_level_eV": -5.93, "dipole_D": 1.21, "starts_tried": 5}, {"distance_Å": 1.0, "screening": 0.0044, "electrons": "54 σ, 68 π, 32 δ, 8 φ", "spin": 0, "S²": 0.0, "highest_filled_level_eV": -7.31, "dipole_D": 1.12, "starts_tried": 5}, {"distance_Å": 1.1, "screening": 0.00313, "electrons": "54 σ, 68 π, 32 δ, 8 φ", "spin": 0, "S²": 0.0, "highest_filled_level_eV": -6.57, "dipole_D": 0.77, "starts_tried": 7}, {"distance_Å": 1.2, "screening": 0.00224, "electrons": "54 σ, 68 π, 32 δ, 8 φ", "spin": 0, "S²": 0.0, "highest_filled_level_eV": -5.68, "dipole_D": 0.31, "next_configuration_eV": 0.66, "starts_tried": 11}, {"distance_Å": 1.3, "screening": 0.0016, "electrons": "55 σ, 67 π, 32 δ, 8 φ", "spin": 2, "S²": 2.01, "highest_filled_level_eV": -5.04, "dipole_D": 0.51, "next_configuration_eV": 0.47, "starts_tried": 11}, {"distance_Å": 1.4, "screening": 0.00113, "electrons": "56 σ, 66 π, 32 δ, 8 φ", "spin": 2, "S²": 2.01, "highest_filled_level_eV": -5.32, "dipole_D": 0.39, "next_configuration_eV": 0.77, "starts_tried": 11}, {"distance_Å": 1.5, "screening": 0.000788, "electrons": "56 σ, 66 π, 32 δ, 8 φ", "spin": 2, "S²": 2.01, "highest_filled_level_eV": -5.55, "dipole_D": 0.17, "starts_tried": 10}, {"distance_Å": 1.6, "screening": 0.000547, "electrons": "56 σ, 66 π, 32 δ, 8 φ", "spin": 2, "S²": 2.01, "highest_filled_level_eV": -5.27, "dipole_D": -0.02, "starts_tried": 12}, {"distance_Å": 1.8, "screening": 0.000255, "electrons": "56 σ, 66 π, 32 δ, 8 φ", "spin": 2, "S²": 2.01, "highest_filled_level_eV": -4.91, "dipole_D": -0.32, "next_configuration_eV": 0.95, "starts_tried": 12}, {"distance_Å": 2.0, "screening": 0.00011, "electrons": "56 σ, 66 π, 32 δ, 8 φ", "spin": 2, "S²": 2.01, "highest_filled_level_eV": -4.68, "dipole_D": -0.55, "next_configuration_eV": 0.93, "starts_tried": 12}, {"distance_Å": 2.2, "screening": 3.88e-05, "electrons": "56 σ, 66 π, 32 δ, 8 φ", "spin": 2, "S²": 2.01, "highest_filled_level_eV": -4.51, "dipole_D": -0.74, "next_configuration_eV": 0.93, "starts_tried": 11}, {"distance_Å": 2.4, "screening": 4.93e-06, "electrons": "56 σ, 66 π, 32 δ, 8 φ", "spin": 2, "S²": 2.01, "highest_filled_level_eV": -4.38, "dipole_D": -0.9, "next_configuration_eV": 0.95, "starts_tried": 11}, {"distance_Å": 2.6, "screening": -9.85e-06, "electrons": "56 σ, 66 π, 32 δ, 8 φ", "spin": 2, "S²": 2.01, "highest_filled_level_eV": -4.27, "dipole_D": -1.01, "next_configuration_eV": 0.78, "starts_tried": 11}, {"distance_Å": 2.8, "screening": -1.5e-05, "electrons": "56 σ, 66 π, 32 δ, 8 φ", "spin": 2, "S²": 2.01, "highest_filled_level_eV": -4.19, "dipole_D": -1.07, "next_configuration_eV": 0.57, "starts_tried": 11}]}, "convergence_with_the_basis": [{"distance_Å": 0.6, "r²SCAN_eV": {"double_zeta": 3199.0, "triple_zeta": 3148.4, "quadruple_zeta": 3137.0}, "triple_over_quadruple_in_%": 0.4}, {"distance_Å": 1.1, "r²SCAN_eV": {"double_zeta": 275.4, "triple_zeta": 268.8, "quadruple_zeta": 267.1}, "triple_over_quadruple_in_%": 0.6}, {"distance_Å": 1.6, "r²SCAN_eV": {"double_zeta": 33.01, "triple_zeta": 32.29, "quadruple_zeta": 32.14}, "triple_over_quadruple_in_%": 0.5}, {"distance_Å": 2.2, "r²SCAN_eV": {"double_zeta": 1.78, "triple_zeta": 1.665, "quadruple_zeta": 1.641}, "triple_over_quadruple_in_%": 1.5}], "against_VASP": {"about": "How close VASP's PAW files can come. These are other runs than those above: r²SCAN without spin and with Fermi smearing of 0.3 eV, for the pair and its atoms, so that both codes treat spin and occupations alike. The values are free energies. VASP had its PBE-made files, a cubic box of 11 Å and the stated cutoff. Its error is against PySCF with all electrons, and includes those of its frozen cores, its overlapping spheres, its cutoff and its box, and that of PySCF's basis. The box's reached 3.5% in tests with Cs, at 3 eV. VASP's error is given as a percentage only where the all-electron repulsion is over 3 eV. A null is a run that didn't converge or finish, as VASP's may not where its spheres overlap far.", "values": [{"distance_Å": 1.2, "all_electrons_eV": 176.6, "VASP_eV": {"Hg and Pb at 400 eV": 50.39, "Hg and Pb_d at 400 eV": 121.0, "Hg_sv_GW and Pb_sv_GW at 900 eV": 185.4}, "error_in_%": {"Hg and Pb at 400 eV": -71.5, "Hg and Pb_d at 400 eV": -31.5, "Hg_sv_GW and Pb_sv_GW at 900 eV": 5.0}}, {"distance_Å": 1.3, "all_electrons_eV": 116.2, "VASP_eV": {"Hg and Pb at 400 eV": 37.93, "Hg and Pb_d at 400 eV": 84.44, "Hg_sv_GW and Pb_sv_GW at 900 eV": 120.4}, "error_in_%": {"Hg and Pb at 400 eV": -67.4, "Hg and Pb_d at 400 eV": -27.3, "Hg_sv_GW and Pb_sv_GW at 900 eV": 3.6}}, {"distance_Å": 1.4, "all_electrons_eV": 76.18, "VASP_eV": {"Hg and Pb at 400 eV": 28.82, "Hg and Pb_d at 400 eV": 59.14, "Hg_sv_GW and Pb_sv_GW at 900 eV": 78.11}, "error_in_%": {"Hg and Pb at 400 eV": -62.2, "Hg and Pb_d at 400 eV": -22.4, "Hg_sv_GW and Pb_sv_GW at 900 eV": 2.5}}, {"distance_Å": 1.5, "all_electrons_eV": 49.76, "VASP_eV": {"Hg and Pb at 400 eV": 21.96, "Hg and Pb_d at 400 eV": 41.31, "Hg_sv_GW and Pb_sv_GW at 900 eV": 50.64}, "error_in_%": {"Hg and Pb at 400 eV": -55.9, "Hg and Pb_d at 400 eV": -17.0, "Hg_sv_GW and Pb_sv_GW at 900 eV": 1.8}}, {"distance_Å": 1.6, "all_electrons_eV": 32.4, "VASP_eV": {"Hg and Pb at 400 eV": 16.64, "Hg and Pb_d at 400 eV": 28.61, "Hg_sv_GW and Pb_sv_GW at 900 eV": 32.82}, "error_in_%": {"Hg and Pb at 400 eV": -48.7, "Hg and Pb_d at 400 eV": -11.7, "Hg_sv_GW and Pb_sv_GW at 900 eV": 1.3}}, {"distance_Å": 1.8, "all_electrons_eV": 13.48, "VASP_eV": {"Hg and Pb at 400 eV": 9.095, "Hg and Pb_d at 400 eV": 13.16, "Hg_sv_GW and Pb_sv_GW at 900 eV": 13.62}, "error_in_%": {"Hg and Pb at 400 eV": -32.5, "Hg and Pb_d at 400 eV": -2.4, "Hg_sv_GW and Pb_sv_GW at 900 eV": 1.1}}, {"distance_Å": 2.0, "all_electrons_eV": 5.266, "VASP_eV": {"Hg and Pb at 400 eV": 4.389, "Hg and Pb_d at 400 eV": 5.476, "Hg_sv_GW and Pb_sv_GW at 900 eV": 5.324}, "error_in_%": {"Hg and Pb at 400 eV": -16.6, "Hg and Pb_d at 400 eV": 4.0, "Hg_sv_GW and Pb_sv_GW at 900 eV": 1.1}}, {"distance_Å": 2.2, "all_electrons_eV": 1.733, "VASP_eV": {"Hg and Pb at 400 eV": 1.658, "Hg and Pb_d at 400 eV": 1.866, "Hg_sv_GW and Pb_sv_GW at 900 eV": 1.762}}, {"distance_Å": 2.4, "all_electrons_eV": 0.265, "VASP_eV": {"Hg and Pb at 400 eV": 0.284, "Hg and Pb_d at 400 eV": 0.329, "Hg_sv_GW and Pb_sv_GW at 900 eV": 0.284}}]}, "run_times": ["a free atom's levels in PySCF, in r²SCAN and then Hartree–Fock, to choose its frozen core, 2 runs (1 atoms): 8 to 9 s each on 16 vCPUs (AMD EPYC).", "all-electron runs of a free atom in PySCF: a search of its configurations in r²SCAN, and then LDA, PBE0, ωB97M-V, Hartree–Fock, MP2 and CCSD(T), 2 runs (1 atoms): 48 to 84 s each on 16 vCPUs (AMD EPYC, Intel Xeon).", "all-electron runs of the pair at each distance in PySCF: a search of its configurations in r²SCAN, and then LDA, PBE0, ωB97M-V, Hartree–Fock, MP2 and CCSD(T) (2 atoms): 13,232 s on 32 vCPUs (Intel Xeon).", "a search of the pair's configurations, in all-electron Hartree–Fock in PySCF (2 atoms): 7,051 s on 32 vCPUs (Intel Xeon).", "all-electron r²SCAN single points without spin in PySCF, of the pair and its atoms (2 atoms): 531 s on 16 vCPUs (AMD EPYC)."]}